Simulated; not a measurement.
{"material": "amorphous SiO₂/largely crystalline HfO₂ with an oxide layer of 50% Eu and 50% Zr", "family": "dipole layers between amorphous silica and largely crystalline hafnia", "design": {"dopant": "Zr", "codopant": "Eu", "share": 50}, "added_cations_1e14_per_cm2": {"Eu": 3.63, "Zr": 3.63}, "method": "Learned potentials made this structure. NEP89 quenched the two films, and PET-MAD relaxed them, and then, with every mass set to 25 u, melted the middle of the stack at 5000 K, held it at 3200 K for 4.5 ps, cooled it to 1400 K in 9 ps and then to 100 K, and relaxed it. r²SCAN in VASP at 420 eV (PAW, Γ point, dipole correction) then relaxed it for up to 12 steps, towards 0.12 eV/Å. Atoms tagged 0 stayed where the potentials put them, and those tagged 2 moved as one body. A threshold shift is the vacuum step of a blank, which is the same stack with a layer of HfO₂, less this stack's. The learned potential is poor for open 4f shells, so it melted Y in place of Eu, and only the DFT relaxation tells the two apart. There Eu is trivalent, with its 4f electrons held in the core, so their levels are left out of the gap. Our DFT code has no PAW file of Eu, Gd or Yb with 4f in the core, so VASP calculated these cells. The undoped ones are our DFT code's.", "check_against_measurements": "This method missed its check: for six elements, differences between mean shifts were 0.32 V off, where 0.25 was allowed and predicting no change gives 0.44. That supports a large change's direction, and not its size. The other quantities are unchecked. No measured shift was compared for Eu. No measured shift was compared for Zr.", "limits": "There is no silicon channel, gate metal or fixed charge, and the layer was put at the interface by hand. The potentials have no explicit long-range electrostatics. PET-MAD's energies favour large dipoles more than r²SCAN's do, so it probably exaggerates differences between layers. The slab's free faces can set its gap. The melt's height is fixed by an assumed volume for each oxide, which the added thickness mostly repeats.", "note": "This is one small glass. Its step scatters from glass to glass by 0.6 to 1.2 V, depending on the layer, so only the mean of many is a prediction. A state's shares are of its weight inside VASP's PAW spheres, and another division would give other shares.", "zero_of_the_shifts": "The blank only adds HfO₂ to HfO₂, which should shift nothing, yet its vacuum step lies 0.26 ± 0.05 V from that of the stack with no layer, for an unknown cause. So the zero of these shifts is unsure by about that much, and those from the blank were mostly more negative than the measured ones.", "threshold_shift_of_all_cells_V": {"mean": -0.274, "standard_error": 0.07, "cells": 127, "mean_from_the_stack_with_no_layer": -0.013}, "r2SCAN": {"vacuum_step_hafnia_less_silica_eV": -1.01, "slab_gap_eV": 4.387, "highest_filled_state_shares": {"O": 0.93, "Si": 0.01, "Hf": 0.01, "Eu": 0.04, "Zr": 0.01}, "lowest_empty_state_shares": {"O": 0.12, "Si": 0.01, "Hf": 0.19, "Eu": 0.03, "Zr": 0.64}, "threshold_shift_V": -0.408, "largest_force_left_eV_per_angstrom": 0.085, "dopants": {"Eu": {"effective_coordination_number": 5.95, "oxygen_bond_angstrom": 2.315, "share_of_its_oxygens_on_Si": 0.5, "share_of_its_oxygens_on_Hf": 0.59}, "Zr": {"effective_coordination_number": 5.25, "oxygen_bond_angstrom": 2.072, "share_of_its_oxygens_on_Si": 0.59, "share_of_its_oxygens_on_Hf": 0.41}}, "Si_O_Si_bridges": 39, "oxygens_on_one_Si": 18, "O_O_bonds": 0}, "structure_from_the_learned_potentials": {"cell_angstrom": [10.5, 10.5, 29.0], "elements": "O O O O O O Si O O O O O Si Si O O Si O O Si O O Si Si O O O Si O Si Si O O O O O Si O O O Si O O Si Si Si O Si Si Si Si Si O O Si Si O O O O O Si O O Si O O O O O O O Hf O Hf Hf O Hf Hf Hf O Hf O O O O O O O Hf Hf O Hf Hf O O O O Hf O O O Hf O O O O Hf O O O O O Hf O O O Hf Hf Hf O Hf O O O Hf Hf O O O O O O O O O O Hf Hf O O O Hf O Eu Zr O O Zr O O Eu O Eu O O Zr Zr O O O O O O O Eu", "tags": "1101110100001111010000111111010101100110101000101111100111111001100000012111212122221221212121112122112121121112211121111222212211221222212111221111111111111111111111", "positions_angstrom": [[9.218, 4.802, 9.774], [1.824, 1.585, 15.018], [5.738, 10.232, 6.119], [4.086, 4.358, 15.596], [5.318, 6.131, 16.957], [4.454, 1.609, 10.572], [6.43, 6.566, 7.348], [3.967, 6.93, 14.639], [1.25, 0.537, 7.232], [0.655, 1.933, 5.112], [3.642, 8.702, 6.557], [6.142, 5.999, 8.869], [5.675, 4.697, 11.85], [5.014, 6.69, 9.864], [10.058, 1.303, 8.902], [7.739, 8.736, 12.758], [0.728, 7.141, 7.748], [2.21, 1.731, 9.322], [9.621, 7.134, 5.202], [8.644, 1.46, 8.087], [10.139, 5.967, 7.506], [3.02, 0.403, 5.439], [6.437, 7.291, 16.819], [1.268, 8.536, 12.924], [8.952, 6.472, 13.211], [9.075, 2.676, 11.338], [8.906, 7.212, 10.714], [3.158, 5.589, 15.073], [0.461, 9.756, 5.007], [3.739, 8.87, 11.451], [0.999, 1.764, 8.269], [7.054, 7.072, 15.316], [2.16, 6.698, 7.096], [0.663, 6.975, 9.377], [6.91, 4.052, 11.003], [4.944, 6.432, 6.633], [1.363, 0.512, 5.616], [7.858, 2.582, 8.998], [10.24, 8.73, 12.39], [7.773, 0.113, 7.86], [3.534, 0.773, 9.503], [8.379, 9.39, 5.69], [6.287, 5.666, 13.011], [7.14, 9.61, 6.747], [4.124, 10.233, 6.497], [3.674, 7.267, 7.268], [2.578, 1.759, 12.441], [10.28, 2.947, 6.097], [10.069, 6.12, 10.282], [8.911, 7.772, 12.233], [1.573, 1.084, 13.538], [8.254, 3.561, 10.248], [9.399, 3.826, 13.682], [0.056, 8.493, 7.153], [9.87, 8.713, 5.7], [4.15, 2.063, 12.132], [1.666, 9.961, 13.549], [5.012, 1.384, 13.316], [4.672, 5.466, 10.819], [2.345, 8.059, 11.81], [2.16, 4.845, 14.036], [9.252, 5.818, 6.15], [8.962, 2.128, 6.635], [5.067, 7.918, 10.978], [9.246, 2.387, 12.908], [9.746, 4.379, 5.506], [3.961, 7.389, 8.863], [6.796, 8.162, 7.411], [7.65, 5.815, 6.555], [4.055, 0.388, 7.99], [0.745, 3.134, 7.412], [3.277, 9.863, 10.251], [5.223, 6.6, 22.463], [8.823, 1.607, 20.249], [8.801, 0.59, 18.142], [8.904, 5.534, 18.384], [5.222, 2.716, 23.936], [6.856, 8.105, 19.886], [3.472, 4.012, 23.566], [1.611, 10.467, 18.474], [1.723, 2.716, 23.939], [6.974, 9.263, 23.564], [10.473, 0.233, 22.178], [6.972, 2.762, 21.982], [6.72, 3.625, 15.009], [5.225, 7.968, 23.934], [5.222, 10.408, 23.988], [5.281, 9.402, 20.096], [3.471, 2.761, 21.982], [1.88, 5.474, 18.618], [3.473, 9.262, 23.564], [7.459, 9.766, 18.881], [6.97, 4.012, 23.566], [0.005, 2.92, 19.782], [3.518, 9.576, 18.281], [7.15, 1.824, 18.196], [3.473, 0.234, 22.175], [7.771, 4.844, 16.872], [8.721, 6.598, 22.464], [10.476, 8.013, 21.978], [10.151, 9.624, 18.75], [6.553, 10.046, 14.74], [10.473, 9.26, 23.565], [1.681, 1.517, 20.324], [3.474, 5.485, 22.177], [2.148, 6.126, 16.329], [5.174, 1.782, 20.235], [1.722, 6.598, 22.462], [3.075, 1.477, 18.223], [1.773, 9.257, 20.085], [5.097, 1.998, 16.431], [8.723, 7.967, 23.935], [8.722, 10.409, 23.993], [7.023, 2.865, 19.876], [3.253, 6.968, 18.474], [1.737, 4.059, 20.144], [10.474, 2.76, 21.984], [0.328, 7.53, 16.091], [0.091, 8.054, 19.897], [3.291, 2.744, 19.802], [1.107, 7.402, 14.1], [5.224, 1.349, 22.464], [3.474, 8.011, 21.98], [1.722, 5.158, 23.99], [5.222, 5.158, 23.991], [5.762, 4.168, 16.923], [1.722, 1.348, 22.466], [8.724, 2.717, 23.939], [5.27, 6.897, 20.354], [8.557, 0.65, 16.162], [8.719, 5.158, 23.992], [6.971, 5.484, 22.177], [1.585, 6.691, 20.331], [6.976, 8.013, 21.979], [1.722, 7.966, 23.933], [6.975, 0.236, 22.176], [1.724, 10.408, 23.992], [3.63, 8.257, 19.926], [10.472, 4.012, 23.568], [3.28, 4.053, 18.169], [8.664, 4.163, 19.816], [8.767, 7.012, 20.245], [8.725, 1.35, 22.467], [10.47, 5.484, 22.178], [5.429, 0.251, 18.347], [7.933, 5.27, 14.708], [0.115, 4.38, 18.225], [8.037, 1.509, 13.547], [0.33, 5.396, 13.537], [4.34, 9.39, 12.816], [7.479, 7.146, 18.077], [5.762, 7.949, 13.508], [0.043, 6.901, 18.121], [3.516, 8.053, 16.646], [5.645, 8.695, 16.974], [5.909, 4.133, 18.904], [8.491, 10.051, 14.481], [6.242, 1.604, 14.758], [0.417, 5.639, 11.582], [4.618, 3.59, 12.352], [9.875, 5.76, 15.458], [0.162, 1.597, 18.209], [1.492, 9.056, 16.814], [0.026, 1.41, 13.111], [9.396, 8.637, 15.477], [2.948, 2.65, 16.389]]}, "structure_after_r2SCAN": {"cell_angstrom": [10.5, 10.5, 29.0], "elements": "O O O O O O Si O O O O O Si Si O O Si O O Si O O Si Si O O O Si O Si Si O O O O O Si O O O Si O O Si Si Si O Si Si Si Si Si O O Si Si O O O O O Si O O Si O O O O O O O Hf O Hf Hf O Hf Hf Hf O Hf O O O O O O O Hf Hf O Hf Hf O O O O Hf O O O Hf O O O O Hf O O O O O Hf O O O Hf Hf Hf O Hf O O O Hf Hf O O O O O O O O O O Hf Hf O O O Hf O Eu Zr O O Zr O O Eu O Eu O O Zr Zr O O O O O O O Eu", "tags": "1101110100001111010000111111010101100110101000101111100111111001100000012111212122221221212121112122112121121112211121111222212211221222212111221111111111111111111111", "positions_angstrom": [[9.323, 4.703, 9.713], [1.964, 1.424, 14.921], [5.738, 10.232, 6.119], [4.365, 4.227, 15.506], [5.641, 5.994, 16.868], [4.549, 1.739, 10.456], [6.43, 6.566, 7.348], [4.224, 6.78, 14.526], [1.25, 0.537, 7.232], [0.655, 1.933, 5.112], [3.642, 8.702, 6.557], [6.142, 5.999, 8.869], [5.812, 4.742, 11.851], [5.075, 6.76, 9.86], [10.059, 1.301, 8.895], [8.051, 8.712, 12.763], [0.728, 7.141, 7.748], [2.218, 1.732, 9.313], [9.621, 7.134, 5.202], [8.644, 1.46, 8.087], [10.139, 5.967, 7.506], [3.02, 0.403, 5.439], [6.777, 7.14, 16.778], [1.531, 8.406, 12.807], [9.218, 6.396, 13.203], [9.092, 2.608, 11.303], [8.971, 7.062, 10.714], [3.431, 5.442, 14.974], [0.461, 9.756, 5.007], [3.964, 8.915, 11.436], [0.999, 1.764, 8.269], [7.401, 6.995, 15.282], [2.16, 6.698, 7.096], [0.708, 6.954, 9.366], [6.972, 4.081, 10.931], [4.944, 6.432, 6.633], [1.363, 0.512, 5.616], [7.843, 2.565, 8.982], [10.548, 8.513, 12.178], [7.773, 0.113, 7.86], [3.581, 0.832, 9.493], [8.379, 9.39, 5.69], [6.537, 5.621, 13.007], [7.14, 9.61, 6.747], [4.124, 10.233, 6.497], [3.674, 7.267, 7.268], [2.745, 1.755, 12.382], [10.28, 2.947, 6.097], [10.16, 6.018, 10.245], [9.148, 7.68, 12.206], [1.743, 0.99, 13.419], [8.305, 3.527, 10.216], [9.648, 3.732, 13.619], [0.056, 8.493, 7.153], [9.87, 8.713, 5.7], [4.295, 2.114, 12.043], [1.863, 9.877, 13.361], [5.217, 1.358, 13.131], [4.78, 5.627, 10.941], [2.659, 7.958, 11.733], [2.397, 4.694, 13.969], [9.252, 5.818, 6.15], [8.962, 2.128, 6.635], [5.295, 8.067, 10.832], [9.429, 2.308, 12.839], [9.746, 4.379, 5.506], [3.961, 7.389, 8.863], [6.796, 8.162, 7.411], [7.65, 5.815, 6.555], [4.055, 0.388, 7.99], [0.745, 3.134, 7.412], [3.4, 9.964, 10.333], [5.584, 6.396, 22.362], [9.186, 1.433, 20.175], [9.179, 0.428, 18.173], [9.259, 5.361, 18.284], [5.583, 2.512, 23.835], [7.211, 7.923, 19.814], [3.833, 3.808, 23.465], [1.958, 10.305, 18.472], [2.084, 2.513, 23.838], [7.335, 9.059, 23.463], [10.834, 0.029, 22.077], [7.334, 2.558, 21.881], [6.969, 3.546, 14.944], [5.586, 7.764, 23.833], [5.583, 10.205, 23.887], [5.652, 9.216, 20.006], [3.832, 2.558, 21.88], [2.256, 5.302, 18.544], [3.834, 9.059, 23.463], [7.841, 9.584, 18.833], [7.331, 3.808, 23.465], [0.375, 2.771, 19.703], [3.83, 9.442, 18.25], [7.534, 1.678, 18.119], [3.834, 0.03, 22.073], [8.074, 4.699, 16.805], [9.082, 6.395, 22.363], [10.837, 7.809, 21.877], [10.517, 9.48, 18.764], [6.801, 10.049, 14.785], [10.834, 9.056, 23.464], [2.065, 1.316, 20.25], [3.835, 5.281, 22.076], [2.444, 5.965, 16.26], [5.54, 1.62, 20.141], [2.083, 6.394, 22.361], [3.382, 1.345, 18.13], [2.127, 9.033, 20.031], [5.358, 1.924, 16.35], [9.084, 7.764, 23.834], [9.083, 10.205, 23.892], [7.386, 2.711, 19.784], [3.584, 6.823, 18.408], [2.115, 3.856, 20.041], [10.835, 2.556, 21.883], [0.634, 7.409, 16.011], [0.448, 7.851, 19.811], [3.67, 2.563, 19.708], [1.408, 7.295, 14.014], [5.585, 1.145, 22.362], [3.835, 7.808, 21.878], [2.083, 4.954, 23.888], [5.583, 4.954, 23.89], [6.017, 4.03, 16.873], [2.084, 1.145, 22.365], [9.085, 2.514, 23.838], [5.626, 6.722, 20.262], [9.01, 0.476, 16.201], [9.08, 4.954, 23.891], [7.332, 5.281, 22.075], [1.912, 6.471, 20.242], [7.337, 7.809, 21.877], [2.083, 7.763, 23.832], [7.336, 0.033, 22.075], [2.085, 10.204, 23.89], [3.996, 8.101, 19.852], [10.833, 3.808, 23.467], [3.714, 3.937, 18.118], [9.046, 3.971, 19.699], [9.127, 6.808, 20.165], [9.086, 1.146, 22.366], [10.831, 5.281, 22.077], [5.803, 0.097, 18.203], [8.212, 5.165, 14.683], [0.499, 4.235, 18.146], [8.269, 1.435, 13.566], [0.581, 5.296, 13.457], [4.561, 9.363, 12.831], [7.823, 6.97, 18.022], [6.037, 7.9, 13.481], [0.35, 6.758, 18.023], [3.826, 7.926, 16.554], [5.994, 8.544, 16.95], [6.293, 3.992, 18.84], [8.764, 10.011, 14.523], [6.408, 1.569, 14.616], [0.568, 5.499, 11.492], [4.742, 3.634, 12.337], [10.185, 5.64, 15.406], [0.531, 1.455, 18.168], [1.776, 8.92, 16.776], [0.212, 1.326, 12.949], [9.759, 8.514, 15.306], [3.109, 2.549, 16.297]]}, "run_times": ["melt and quench of 2 cells with the learned potential PET-MAD, 64 runs (166 atoms): 3,130 to 5,239 s each on 4 vCPUs (AMD EPYC, Intel Xeon).", "r²SCAN relaxation in VASP, 128 runs (166 atoms): 823 to 12,157 s each on 16 vCPUs (AMD EPYC, Intel Xeon).", "HSE06 single point in VASP, 4 runs (166 atoms): 1,653 to 2,322 s each on 16 vCPUs (AMD EPYC, Intel Xeon)."]}